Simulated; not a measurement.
{"formula": "SrNb6O16", "space_group": "Amm2", "property": "spin–orbit splittings at the band edges", "method": {"name": "r²SCAN with spin–orbit coupling", "program": "dft", "known_error": "In our tests on 11 semiconductors with no atom heavier than tellurium, r²SCAN's split-off energies were typically 5% under the measured ones (in Carrier and Wei, arXiv:cond-mat/0403409), while its gaps are usually too narrow, and its spin splittings have had only one test against measurement (Sakano et al., arXiv:1205.3005)."}, "notes": ["The bands, and so the gap, were made self-consistent with spin–orbit coupling, with no atom moved.", "Coordinates of k are in the reciprocal axes of the conventional cell.", "The remaining notes are on the crystal's structure and ground state.", "The gap in r²SCAN is typically 20 to 30% too narrow, by our tests."], "structure": {"cell": {"a": 3.862, "b": 10.361, "c": 14.839}, "sites": [["Sr", "2a", 0, 0, -0.0005], ["Nb", "2b", 0.5, 0, 0.1914], ["Nb", "2b", 0.5, 0, 0.4051], ["Nb", "4e", 0.5, 0.1817, 0.8368], ["Nb", "4e", 0.5, 0.1868, 0.5837], ["O", "2a", 0, 0, 0.1747], ["O", "2a", 0, 0, 0.396], ["O", "2b", 0.5, 0, 0.5417], ["O", "2b", 0.5, 0, 0.8864], ["O", "4d", 0, 0.1716, 0.86], ["O", "4d", 0, 0.186, 0.5861], ["O", "4e", 0.5, 0.1242, 0.2879], ["O", "4e", 0.5, 0.1277, 0.0844], ["O", "4e", 0.5, 0.1483, 0.7145], ["O", "4e", 0.5, 0.1926, 0.4451]], "relaxed_in": "r²SCAN", "starting_structure": "a calculated one from the Materials Project"}, "values": {"r²SCAN_gap_without_the_coupling_eV": 2.19, "r²SCAN_gap_with_the_coupling_eV": 2.19, "valence_top_at": "near k = (0.5, 0.69, 0)", "conduction_bottom_at": "near k = (0, 0.01, 1)", "valence_spin_splitting_meV": 2, "conduction_spin_splitting_meV": 0, "conduction_spin_splitting_coefficient_α_eV_Å": "under 0.05"}, "ground_state": {"method": "r²SCAN", "program": "dft", "energy_above_hull_meV_per_atom": 19, "magnetic_order": "none"}, "notes_on_the_results": {"notes": ["Without the coupling, neither edge is a threefold level that lies clear of the other bands, so no split-off energy is given.", "Spins at the valence edge: the band's two branches lie 2.3 meV apart. The edge lies 0.189 Å⁻¹ from the zone-boundary point k = (0.5, 0, 1), where time reversal makes them meet, and 6.7 meV higher than the band there. That is more than the splitting, so the edge has been moved by something else, and no Rashba coefficient describes it.", "Spins at the conduction edge: the band's two branches lie within 1 meV of each other. Near the zone-boundary point k = (0, 0, 1) they have no splitting that is linear in k, or one with a coefficient under 0.05 eV Å."]}, "run_times": {"this_property": ["r²SCAN+SOC single point with band energies (23 atoms, 40 k-points, with a search for the band edges): 6.1 min on 16 vCPUs (AMD EPYC)."]}}